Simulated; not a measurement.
{"formula": "Co2TiIn", "space_group": "P4/mmm", "property": "magnetocrystalline anisotropy and orbital moments", "method": {"name": "r²SCAN with spin–orbit coupling, in the projected form, by second variation, summed by tetrahedra", "program": "dft", "known_error": "On 20 ferromagnetic metals in our tests, given their measured structures and orders, it had the measured easy direction for 16 and the anisotropy constant within a factor of two for 10, but another order can reverse its sign. r²SCAN has no unique form for spins that can tilt. On 60 random magnets with small cells, in the DFT code but with smearing, older PAW data and coarser k-meshes, the spin–orbit part in its multicollinear form, which we trust less, differed from the projected form's by a median of 21%, and had the other sign for 6. In the projected form, second variation came within 10% of self-consistent runs for 56 of the 58 of those that had both."}, "notes": ["In the calculated order, spins are opposed in all of the Co–Co pairs at 2.73 Å and in none at 3.04 Å. The real crystal's pattern can be another.", "The anisotropy is for 0 K, and includes the dipolar energy. We haven't tested the orbital moments against measurements.", "The remaining notes are on the crystal's structure and ground state.", "r²SCAN puts the magnetic metals Cr, Fe and Co too low in energy beside many of their compounds, so one that has been made can seem unstable, most of all where that element is among its competing phases.", "r²SCAN can give a metal moments that are too large, or that the real one lacks, and can choose the wrong order."], "values": {"anisotropy_constant_MJ_per_m3": -0.88, "anisotropy_energy_meV_per_magnetic_atom": -0.16, "easy_plane_at_right_angles_to": "c", "direction_is_clear_of_the_k_point_error": true, "orbital_moments_μB": {"spins along c": {"Co": 0.044, "In": -0.002}, "spins along a": {"Co": 0.055, "In": 0.002}}}, "structure": {"cell": {"a": 3.037, "c": 6.178}, "sites": [["Co", "2g", 0, 0, 0.2211], ["Ti", "1c", 0.5, 0.5, 0], ["In", "1d", 0.5, 0.5, 0.5]], "relaxed_in": "r²SCAN", "starting_structure": "a calculated one from the Open Quantum Materials Database"}, "ground_state": {"method": "r²SCAN", "program": "dft", "energy_above_hull_meV_per_atom": 40, "magnetic_order": "antiferromagnetic"}, "notes_on_the_results": {"notes": ["Spin–orbit coupling is added to the collinear state by second variation. In r²SCAN the spin moments within atomic spheres are Co ±1.30 μB.", "The spins lie in the plane at right angles to c. Along c they cost 0.156 meV per magnetic atom more, so K = −0.88 MJ/m³, to within about 0.03 from the k-points and how they are summed.", "In meV per magnetic atom, the energy along a less that along c is made of −0.135 from spin–orbit coupling in second variation with smearing, −0.003 from removing the smearing and −0.017 from the dipolar fields between the atoms (without a sample's shape). Half the change in each element's spin–orbit energy is Co −0.084, Ti +0.014, In −0.065. That splits what two elements cause together equally between them, and would add up to the first part if second order were exact.", "Orbital moments are means over a site's atoms, projected on orthogonalised (Löwdin) atomic orbitals, in second variation, and positive where parallel to the atom's spin.", "The dipolar part is summed over the spin density of the run without spin–orbit coupling. It leaves out each atom's field on itself, taking an atom to be all the points that lie nearest to it. With touching spheres as the atoms, it would be −0.016 meV per magnetic atom, in place of −0.017.", "In its projected form, r²SCAN sees the spin density only along the direction that is being tested, so a tilt of the spins away from that direction has no exchange field.", "The finest k-mesh has 3,456 points. The directions' energies are summed on it by tetrahedra, which have no smearing but converge more slowly with the k-mesh. The density, the spin and orbital moments and the elements' shares have a Gaussian smearing of 0.1 eV. The PAW data and the cutoff, of 561 eV, are the defaults of the DFT code.", "The remaining notes are on the crystal's structure and ground state.", "The crystal lies 40 meV per atom above another structure of this formula, one from the Materials Project in space group Fm-3m."]}, "run_times": {"this_property": ["r²SCAN single point (8 atoms, 432 k-points, spin-polarised): 16 s on 4 vCPUs (Intel Xeon).", "NumPy and SciPy, dipolar sum over the spin density: 3 s on 4 vCPUs (Intel Xeon).", "r²SCAN single point with force-theorem magnetic anisotropy, continued from the converged state (8 atoms, 432 k-points, 3,456-point k-mesh for the non-self-consistent bands, spin-polarised): 2.6 min on 4 vCPUs (Intel Xeon).", "Together these used 12 vCPU-minutes."]}}